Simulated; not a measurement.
{"formula": "NaUO2Br2", "space_group": "Amm2", "property": "orbital make-up of the electronic states", "method": {"name": "r²SCAN+U (U = 1 eV on uranium), with Löwdin's projections of the states", "program": "dft", "known_error": "We haven't tested it with a U on an f shell, and without a U another choice of orbitals often changes a share by 10 to 60% of itself, and typically moves a centre by 0.1 eV, or by 0.3 for an early metal's d and 0.7 for a metal's p."}, "notes": ["The DFT code projects the states on free atoms' orbitals, made orthogonal by Löwdin's method, and our own script averages over energy, so counts and shares are approximate.", "A shell's centre is the mean energy of the middle 80% of its filled states, over all its element's atoms, and its marks are the means around their 10% and 90% points. Its count includes its share of the bonds, so a formally empty shell has one too.", "What a shell has below the lowest energy that is counted, as in the 2s bands of N, O and F, is left out, so its count can be short.", "Energies are from the valence-band top, and states are counted down to −12 eV. A shell may have gaps between its marks, so its centre is a mean and needn't be a level. Weight in a distant band can pull a mark far out, and the centre too.", "The U lowers the filled states of the shell that it acts on and raises the empty ones, so these figures depend on its size.", "In reality the 5f states of U are much changed by spin–orbit coupling and by correlation, which are left out, so their figures are only a rough guide.", "The shares of the highest filled and the lowest empty state are means over any states that are degenerate with them. Those within 0.3 eV can differ, since a flatter band nearby can outweigh that state.", "The rest of the states lies in shells that aren't named, such as most elements' outer s, or in no orbital, as between the atoms. Most metals' empty p shells aren't projected on, so their neighbours' counts and shares take in part of that weight.", "The d shell of U is wide enough to take in part of the neighbours' states, so its weight in the filled states can be too high.", "These states are calculated without spin–orbit coupling, which would split Br 4p.", "The remaining notes are on the crystal's structure and ground state.", "The ground state's moments on uranium are the spins alone, without the orbital moments that spin–orbit coupling brings. The real moments on uranium, and their order, may be quite different, or they may vanish.", "In our tests on UO₂, CeO₂ and CeF₃, the gap in r²SCAN+U was about 1 to 3 eV too narrow (against the measured gaps in Chen and Kaltsoyannis, J. Phys. Chem. C 126, 11426, 2022; Lukens et al., Chemical Science, 2023; and Itoh et al., Journal of Luminescence, 2009).", "With spin–orbit coupling a gap in r²SCAN+U is usually too narrow, so it needn't be nearer the real one than the gap without.", "r²SCAN+U can choose the wrong magnetic order, or give one to a crystal that really has none."], "caution": "The crystal's structure or ground state is in some doubt; see the notes after the results.", "values": {"filled_shells": {"U 6d": {"electrons_per_atom": 1.6, "centre_eV": -3.39, "lower_mark_eV": -4.7, "upper_mark_eV": -2.0}, "U 5f": {"electrons_per_atom": 2.6, "centre_eV": -1.39, "lower_mark_eV": -3.3, "upper_mark_eV": 0.0}, "O 2p": {"electrons_per_atom": 4.5, "centre_eV": -2.85, "lower_mark_eV": -4.4, "upper_mark_eV": -1.5}, "Br 4p": {"electrons_per_atom": 5.5, "centre_eV": -1.71, "lower_mark_eV": -2.8, "upper_mark_eV": -0.8}}, "shares_within_0.3_eV_of_the_valence_band_top_percent": {"U 5f": 99}, "shares_within_0.3_eV_of_the_conduction_band_bottom_percent": {"U 5f": 89, "Br 4p": 6, "O 2p": 2, "U 6d": 1, "the rest": 2}, "shares_of_the_highest_filled_state_percent": {"U 5f": 99}, "shares_of_the_lowest_empty_state_percent": {"U 5f": 93, "Br 4p": 4, "O 2p": 1, "the rest": 1}}, "structure": {"cell": {"a": 4.13, "b": 4.141, "c": 17.986}, "sites": [["Na", "2a", 0, 0, 0], ["U", "2b", 0.5, 0, 0.2733], ["O", "2a", 0, 0, 0.2768], ["O", "2b", 0.5, 0, 0.7774], ["Br", "2b", 0.5, 0, 0.1154], ["Br", "2b", 0.5, 0, 0.4368]], "relaxed_in": "r²SCAN+U (U = 1 eV on uranium)", "starting_structure": "a calculated one, made by putting other elements into a structure from the Materials Project or the Crystallography Open Database and relaxing it with the learned potential PET-OMat"}, "ground_state": {"method": "r²SCAN+U", "program": "dft", "energy_above_hull_meV_per_atom": 43, "magnetic_order": "antiferromagnetic"}, "notes_on_the_results": {"notes": ["The remaining notes are on the crystal's structure and ground state.", "The electrons with a U may settle in several states, and this is the lowest that a search found in this cell."]}, "run_times": {"this_property": ["r²SCAN+U single point with density of states (12 atoms, 75 k-points, 700-point k-mesh for the density of states, spin-polarised): 4.4 min on 16 vCPUs (Intel Xeon)."]}}